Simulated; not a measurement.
{"formula": "Cu2InGaTe2Se2", "space_group": "C2", "property": "point defect", "of": {"defect": "In vacancy"}, "method": {"name": "r²SCAN+rVV10 supercell at one k-point, searched from several starting structures in PBEsol, corrected for its size, and set against HSE06's band edges", "program": "VASP 6.6.1, with our DFT code for the band edges and the permittivity, and pydefect 0.10.1 for the correction", "known_error": "This sort of defect wasn't checked systematically, but donors' levels deeper than 0.1 eV were 0.4 eV from measured ones on average, and anion vacancies' 0.6 eV; formation energies were 0.5 eV off for Schottky and Frenkel pairs, nearly all in halides, and a like calculation of neutral oxygen vacancies was 0.8 eV off."}, "notes": ["The remaining notes are on the crystal's structure and ground state.", "r²SCAN+rVV10 puts Cu's and Ag's filled d levels too high, so such a compound's gap is typically 0.6 to 1.1 eV too narrow, and can close.", "With spin–orbit coupling a gap in r²SCAN+rVV10 is usually too narrow, so it needn't be nearer the real one than the gap without."], "caution": "Some of these results are doubtful; see the notes after them.", "structure": {"cell": {"a": 8.336, "b": 11.744, "c": 5.893, "beta": 134.89}, "sites": [["Cu", "2a", 0, 0, 0], ["Cu", "2b", 0, 0.2748, 0.5], ["In", "2a", 0, 0.5055, 0], ["Ga", "2b", 0, 0.769, 0.5], ["Te", "4c", 0.2236, 0.1433, 0.9858], ["Se", "4c", 0.2354, 0.8826, 0.4725]], "relaxed_in": "r²SCAN+rVV10", "starting_structure": "a calculated one from the Materials Project"}, "values": {"host_band_gap_eV": 0.97, "stable_charges": [0, -1, -2, -3], "transition_levels": [{"charges": "0/-1", "above_valence_band_eV": 0.03, "below_conduction_band_eV": 0.94, "kind": "shallow acceptor"}, {"charges": "-1/-2", "above_valence_band_eV": 0.3, "below_conduction_band_eV": 0.68}, {"charges": "-2/-3", "above_valence_band_eV": 0.65, "below_conduction_band_eV": 0.32}], "formation_energy_with_fermi_level_at_valence_band_top_eV": {"+1": 2.55, "0": 2.13, "-1": 2.16, "-2": 2.46, "-3": 3.11}, "formation_energy_with_fermi_level_in_mid_gap_eV": 1.49, "growth_for_these_energies": {"favours_the_defect": "most", "chemical_potentials_from_elements_at_0_K_eV": {"In": -1.19}, "in_equilibrium_with": ["the phases into which the crystal would decompose, in its place", "elemental Te", "solid CuInTe₂ from the Materials Project", "solid CuTe from the Materials Project"]}, "opposite_growth": {"chemical_potentials_from_elements_at_0_K_eV": {"In": -0.43}, "in_equilibrium_with": ["the phases into which the crystal would decompose, in its place", "solid CuGaSe₂ from the Materials Project", "solid CuInTe₂ from the Materials Project", "solid Cu₅Ga (structure by analogy)", "solid InSe from the Materials Project", "solid InTe (structure by analogy)"], "adds_to_formation_energy_eV": 0.77}, "unpaired_electrons": {"-1": null, "-2": 1, "-3": 0}}, "ground_state": {"method": "r²SCAN+rVV10", "program": "our DFT code", "energy_above_hull_meV_per_atom": 34, "magnetic_order": "none"}, "notes_on_the_results": {"notes": ["Charges from +1 to −3 were calculated, in a supercell of 48 atoms whose images lie 11.0 Å apart. There, at one mean-value k-point, away from Γ, VASP relaxed 28 defect structures with PBEsol, and then, with r²SCAN+rVV10, the best at each charge that the defect held. A relaxation stops, often at its first step in the second functional, once it is predicted to gain under 4 meV more in the first or 8 meV in the second, and that gain is counted. One that runs out of steps may have up to 50 meV left. The size correction (after Kumagai and Oba) uses a static permittivity of 12.0 to 12.6 by axis, from our DFT code's perturbation theory with r²SCAN. That functional gives this crystal a direct gap of only 0.38 eV, so the permittivity is a rough one, from a coarse k-mesh that avoids the points of high symmetry.", "Aligned by the mean electrostatic potential, HSE06's valence-band top lies 0.43 eV below r²SCAN+rVV10's, and its conduction-band bottom 0.20 eV above r²SCAN+rVV10's, whose gap is 0.35 eV with the supercell's settings. These values leave out spin–orbit coupling, which narrows the ground state's gap by 0.11 eV. Unless it is said below, a deep level stays put while those edges move, so its depth changes by that edge's shift.", "The level (0/−1) is shallow: no deeper state of its hole was found by a search that began in PBEsol, and a hydrogen-like model with a calculated band mass of 0.35 free-electron masses binds it by roughly 0.031 eV. No positive state was found to be stable in the gap (though the crossing (+1/−1) lies only 0.19 eV inside the valence band). At a charge of −1 and −2 the hole has a wide orbital made of the band's own states, so that hole's energy is counted from the valence-band top, and moves with it from r²SCAN to HSE06.", "At a charge of −3, its 2 nearest Se (at first 2.63 Å away) move about 0.2 Å inwards, and its 2 nearest Te (at first 2.77 Å away) move about 0.35 Å inwards. At a charge of −2, with one unpaired electron and 34% of the atoms' spin on two Te and one Cu, its 2 nearest Se (at first 2.63 Å away) move about 0.2 Å inwards, and its 2 nearest Te (at first 2.77 Å away) move about 0.4 Å inwards. At a charge of −1, its 2 nearest Se (at first 2.63 Å away) move about 0.2 Å inwards, and its 2 nearest Te (at first 2.77 Å away) move about 0.4 Å inwards.", "At a charge of +1 it or the atoms near it can rearrange, but the best such structure that was found misses being stable by 0.42 eV where it comes nearest: one Se atom nearby moves 2.2 Å, into the empty site, and then has 2 Te at 2.58 to 2.63 Å.", "These energies put the crystal 34 meV per atom above its competing phases of other formulas, so it is taken as level with them, which narrows the chemical potentials' range or fixes them.", "The following capture's numbers are only for information, and aren't settled, since a carrier has a wide orbital, which so small a cell confines. At a charge of −3 the defect can capture a hole from the valence-band top, which frees 0.65 eV. The atoms then move, by 1.6 amu^½ Å in mass-weighted distance, and give 0.06 eV to phonons, so the emission peaks at 0.59 eV. Of that relaxation, 0.03 eV is the correction for the cell's size, mostly for the ions' polarisation beyond it. The motion and its forces are only those within the cell. They relax too little within the cell for the phonons' energy to be told from noise, but by a classical estimate the band is 0.14 eV wide at half its height at 300 K. As it came, that energy is 19 meV, for a Huang–Rhys factor of 3.5, which is only for information. The two states' parabolas cross 1.3 eV up, which is the classical barrier to capture without light. Any error in HSE06's gap passes into these energies.", "At a charge of −1 or above, the vacancy's holes can bond the anions around it in many ways. So further starting structures brought those anions together, or moved one towards the empty site. The most promising new structures, if any, were also relaxed in r²SCAN+rVV10, and count where it finds them clearly lower. A still lower one isn't ruled out. The spin isn't settled, since with two unpaired electrons the charge of −1 lies only about 0.01 eV higher than with none.", "The size correction reaches 2.1 eV, so the energy at a charge of −3 is less sure. Each charge's spin was chosen at a k-point that splits degenerate levels, and in PBEsol unless another came close there, so a higher one may be the true one. Only the nearest neighbours are listed, so longer bonds may be left out."]}, "run_times": {"this_property": ["Our DFT code, r²SCAN single point, 2 runs (8 atoms): 21 s (48 k-points) and 23 s (200 k-points) on 4 vCPUs.", "Our DFT code, r²SCAN single point with band energies (8 atoms, 128 k-points, bands at 180 k-points): 18 s on 16 vCPUs (AMD EPYC).", "Our DFT code, r²SCAN single point with band energies, 2 runs (8 atoms): 15 s (128 k-points, bands at 5 k-points) and 19 s (112 k-points, bands at 4 k-points) on 4 vCPUs.", "Our DFT code, HSE06 single point with band energies (8 atoms, 75 k-points, bands at 2 k-points): 2.3 min on 16 vCPUs (AMD EPYC).", "Our DFT code, HSE06 single point (8 atoms, 75 k-points): 77 s on 16 vCPUs (AMD EPYC).", "Our DFT code, r²SCAN DFPT permittivity and Born charges with their ground state (8 atoms, 45 k-points): 8.3 min on 4 vCPUs (Intel Xeon 6975P-C).", "Our DFT code, r²SCAN DFPT Γ-point phonons with their ground state (8 atoms, 45 k-points): 45 min on 4 vCPUs (Intel Xeon 6975P-C).", "pydefect, finite-size charge corrections, 31 runs: 2 to 3 s each on 4 vCPUs, summing to 65 s.", "Its runs, timed or not, include those on the perfect crystal, and any on an element, but not those behind its hull of competing phases."]}}